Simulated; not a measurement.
{"formula": "K4Nb2S11", "space_group": "Pca2_1", "property": "relaxed structure and ground state", "method": {"name": "AM05", "program": "VASP 6.6.1", "in_general": "The crystal is relaxed with density functional theory in VASP, a plane-wave PAW code, using AM05, a GGA functional, with spin. DFT starts from a learned potential's guess (PET-MAD or PET-OMat) where that lies near the starting structure, and from the starting structure too where the guess goes far. A few collinear magnetic orders are tried wherever a moment survives, and the relaxation keeps the starting symmetry unless such an order lowers it. All this is at 0 K, for perfectly ordered crystals, without zero-point energy, spin–orbit coupling, a Hubbard U or long-range dispersion forces. VASP gives the energies, forces and stresses, and our own optimiser moves the atoms and the cell, with the stress corrected for the finite cutoff."}, "values": {"volume_Å3_per_atom": 27.0, "density_g_per_cm3": 2.51, "band_gap_eV": 1.42, "least_direct_gap_eV": 1.42, "magnetic_order": "none"}, "structure": {"cell": {"a": 13.406, "b": 7.531, "c": 18.188}, "sites": [["K", "4a", 0.0369, 0.2171, 0], ["K", "4a", 0.0901, 0.1845, 0.2957], ["K", "4a", 0.2146, 0.7919, 0.1486], ["K", "4a", 0.2252, 0.6679, 0.8951], ["Nb", "4a", 0.0556, 0.2576, 0.7407], ["Nb", "4a", 0.1184, 0.1956, 0.5586], ["S", "4a", 0.0185, 0.4591, 0.638], ["S", "4a", 0.0144, 0.0265, 0.648], ["S", "4a", 0.0437, 0.7561, 1.003], ["S", "4a", 0.0686, 0.3915, 0.4536], ["S", "4a", 0.0883, 0.7466, 0.3033], ["S", "4a", 0.0952, 0.5722, 0.7252], ["S", "4a", 0.1531, 0.0163, 0.7937], ["S", "4a", 0.1732, 0.2554, 0.8476], ["S", "4a", 0.1841, 0.9657, 0.4973], ["S", "4a", 0.2402, 0.395, 0.0779], ["S", "4a", 0.2341, 0.22, 0.664]], "relaxed_in": "AM05", "starting_structure": "a measured one from the Crystallography Open Database", "before_relaxation": {"space_group": "Pca2_1", "cell": {"a": 13.107, "b": 7.471, "c": 17.966}, "sites": [["K", "4a", 0.0452, 0.2098, 0], ["K", "4a", 0.0868, 0.179, 0.2975], ["K", "4a", 0.2196, 0.805, 0.1467], ["K", "4a", 0.2297, 0.6535, 0.8939], ["Nb", "4a", 0.0589, 0.259, 0.7413], ["Nb", "4a", 0.1165, 0.2082, 0.5527], ["S", "4a", 0.0139, 0.4718, 0.6401], ["S", "4a", 0.019, 0.0261, 0.6455], ["S", "4a", 0.0513, 0.7569, 0.9962], ["S", "4a", 0.0571, 0.4064, 0.4484], ["S", "4a", 0.084, 0.744, 0.3036], ["S", "4a", 0.0963, 0.5806, 0.7279], ["S", "4a", 0.1587, 0.0143, 0.7973], ["S", "4a", 0.179, 0.2597, 0.8488], ["S", "4a", 0.1853, 0.9848, 0.4884], ["S", "4a", 0.2408, 0.4174, 0.0695], ["S", "4a", 0.2427, 0.2385, 0.656]]}}, "measured": ["Measured at 293 K: a = 13.107 Å, b = 7.471 Å and c = 17.966 Å (European Journal of Solid State and Inorganic Chemistry 33, 527, 1996; COD 4030817). The relaxed volume is 4.4% larger. In the measured cell, the relaxed fractional coordinates put every atom within 0.21 Å of its measured place."], "notes_on_the_results": {"notes": ["Relaxed K₄Nb₂S₁₁: space group Pca2_1, 68 atoms in the primitive cell, 27.00 Å³ per atom, 2.51 g/cm³", "Neighbours: K1 has 9 S at 3.27 to 4.06 Å and 1 Nb at 3.89 Å [2 more S at 4.19 to 4.28 Å]. K2 and K4 have 8 S at 3.07 to 3.91 Å [more S from 4.10 Å]. K3 has 9 S at 3.27 to 3.66 Å [1 more S at 4.04 Å]. Nb1 and Nb2 have 7 S at 2.24 to 2.80 Å [distorted NbS₇ pentagonal bipyramid]. S1 and S11 have 1 S at 2.07 to 2.08 Å, 2 Nb (1 at 2.46 to 2.47 and 1 at 2.78 to 2.80 Å) and 2 K at 3.31 to 3.66 Å. S2 has 2 Nb at 2.48 and 2.49 Å (88° apart) and 3 K (1 at 3.33, 1 at 3.36 and 1 at 3.42 Å). S3, S4, S6 and S8 have 1 S at 2.07 to 2.08 Å, 1 Nb at 2.42 to 2.50 Å (S–S–Nb 63 to 67°) and 3 K at 3.20 to 3.62 Å. S5 has 1 Nb at 2.24 Å and 4 K (1 at 3.07, 2 at 3.30 and 1 at 3.96 Å). S7 has 1 S at 2.07 Å, 1 Nb at 2.44 Å (S–S–Nb 67°) and 4 K at 3.35 to 3.67 Å. S9 has 1 Nb at 2.24 Å and 3 K (1 at 3.16, 1 at 3.27 and 1 at 3.33 Å). S10 has 1 S at 2.08 Å, 1 Nb at 2.44 Å (S–S–Nb 66°) and 3 K (1 at 3.27, 1 at 3.35 and 1 at 3.91 Å). The shortest Nb–Nb distance is 3.45 Å.", "Elemental S couldn't be calculated in AM05, so there is no formation energy.", "Magnetism: no moments survive from a start with parallel spins.", "Band gap (AM05): 1.42 eV, direct, at the zone-boundary point k = (0, 0.5, 0). The conduction bands are as low at a point near k = (0.33, 0.5, 0), to within 0.01 eV. Here k is in the reciprocal axes of the conventional cell."]}, "run_times": {"this_calculation": ["The learned potential PET-MAD, first guess at the structure, which DFT may not use (68 atoms): 13 s on 4 vCPUs (Intel Xeon).", "VASP, AM05 single point, 2 runs (68 atoms): 15 min (4 k-points, spin-polarised, light settings) and 17 min (12 k-points) on 32 vCPUs.", "The learned potential PET-OMat, finite-difference Hessian to precondition DFT's relaxation (68 atoms): 17 s on 4 vCPUs (Intel Xeon).", "VASP, AM05 relaxation (68 atoms, 4 k-points, 5 steps): 42 min on 32 vCPUs (AMD EPYC).", "VASP, AM05 single point with band energies (68 atoms, 6 k-points, bands at 76 k-points): 90 min on 32 vCPUs (Intel Xeon).", "Together these used 87 vCPU-hours."]}}